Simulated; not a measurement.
{"formula": "VSb2Se4", "space_group": "C2/m", "property": "lattice thermal conductivity", "of": {"temperature_K": 300}, "method": {"name": "the phonons' Boltzmann equation with three-phonon, four-phonon and isotope scattering but none by spins, and wave-like tunnelling between branches, on forces from r²SCAN+rVV10", "program": "The DFT code, phono3py 4.13 and FourPhonon 1.3, with our own scripts for the force constants", "known_error": "In our test of r²SCAN+rVV10 near 300 K on 14 crystals of layers or chains, and none of molecules, it was typically a factor of 1.4 from the measured value, and mostly too high. None of those was a metal or a magnet, or held hydrogen."}, "notes": ["The crystal is taken as perfectly ordered, and any mixing of its elements on one kind of site, as in a solid solution, would usually lower the conductivity, and greatly if their masses differ widely.", "The conductivity is a mean over directions, for the perfect lattice as it is at 0 K, whether or not that survives to this temperature.", "The force constants were fitted to the forces in 100 randomly displaced supercells, with Born charges found by perturbation theory with PBEsol+U, on the crystal as relaxed in that, with a U of 2.4 eV on V.", "Across weak bonds the value is the least sure: in three layered crystals, other random supercells moved it by 11 to 24%, and the ratio of the best direction to the worst by up to 37%.", "The forces are those of the ferromagnetic state that was calculated, at 0 K. Heat that the spins carry is left out, and so is their scattering of phonons. That scattering would lower the lattice's part, above all where the spins are disordered. In our test at 300 K, MnF₂, MnO and MnTe, and NiO and Fe₂O₃ with a U, came out at 0.7 to 1.4 times their measured conductivities, but Cr₂O₃ at 3.4 times.", "The strongest bonds set the cubic forces' share, which says little of a loosely held atom.", "The carriers' medians are weighted by the heat that each mode carries, and that of the free path needn't be the product of the other two. These medians follow whichever modes still carry the heat, so more scattering can raise them.", "The carriers' speed along a direction is only its part that way, and the figures that name no direction are of the mean.", "Branches are counted from the lowest at each wavevector.", "The phonons' mesh has 450 wavevectors, and a listed mode's share of the heat is that of all its equivalent wavevectors together. The modes nearest Γ also stand for the longer waves that the mesh misses, so their shares, and those of the lowest frequencies, depend on the mesh.", "Tunnelling between branches is in the conductivity, and is left out of the shares of the heat and of the medians.", "An element's sites are numbered in the order in which the structure lists them.", "The heat capacity and the diffusivity too are the vibrations' alone.", "Wavevectors q are in the reciprocal axes of the conventional cell.", "The values leave out spin–orbit coupling.", "The remaining notes are on the crystal's structure and ground state.", "Without a U, the gap in r²SCAN+rVV10 of a compound with moments on an open d shell can be several times too narrow.", "r²SCAN+rVV10 can choose the wrong magnetic order, or give one to a crystal that really has none."], "caution": "Some of these results are doubtful; see the notes after them.", "values": {"conductivity_W_per_m_K": 2.0, "conductivity_by_axis_W_per_m_K": {"a": 1.6, "b": 4.0, "c": 0.68}, "principal_conductivities_W_per_m_K": [0.56, 1.6, 4.0], "isotopically_pure_conductivity_W_per_m_K": 2.1, "conductivity_in_100_nm_grains_W_per_m_K": 1.6, "conductivity_by_axis_within_one_100_nm_grain_W_per_m_K": {"a": 1.1, "b": 3.2, "c": 0.48}, "frequency_below_which_heat_is_carried_in_100_nm_grains_cm-1": {"50%": 42, "90%": 105}, "percent_of_heat_by_the_lowest_three_branches_in_100_nm_grains": 41, "lattice_thermal_diffusivity_mm2_per_s": 1.3, "isochoric_heat_capacity_MJ_per_m3_K": 1.52, "heat_carriers": {"median_free_path_nm": 22, "median_speed_km_per_s": 1.7, "median_lifetime_ps": 11, "percent_of_heat_capacity_that_carries_half_the_heat": 1.7}, "heat_carriers_along_the_best_direction": {"median_speed_km_per_s": 1.5, "median_lifetime_ps": 9.4, "percent_of_heat_capacity_that_carries_half_the_heat": 1.8}, "heat_carriers_along_the_worst_direction": {"median_speed_km_per_s": 0.8, "median_lifetime_ps": 21, "percent_of_heat_capacity_that_carries_half_the_heat": 0.22}, "frequency_below_which_heat_is_carried_cm-1": {"50%": 34, "90%": 93}, "percent_of_heat_by_frequency_cm-1": {"0 to 20": 21, "20 to 40": 35, "40 to 60": 23, "60 to 80": 7, "80 to 100": 6, "100 to 120": 2, "120 to 140": 2, "over 140": 5}, "percent_of_heat_by_branch": {"1": 17, "2": 16, "3": 14, "4": 14, "5": 8, "6": 7, "7 to 42": 24}, "modes_that_carry_the_most_heat": [{"branch": 3, "at": "q = (0, 1/15, 0)", "equivalent_wavevectors": 2, "frequency_cm-1": 23, "speed_km_per_s": 3.8, "lifetime_ps": 36, "percent_of_heat": 2.5}, {"branch": 2, "at": "q = (1/5, 1/15, 0)", "equivalent_wavevectors": 4, "frequency_cm-1": 15, "speed_km_per_s": 2.0, "lifetime_ps": 63, "percent_of_heat": 2.0}, {"branch": 4, "at": "q = (1/5, 0, −1/3)", "equivalent_wavevectors": 2, "frequency_cm-1": 21, "speed_km_per_s": 2.7, "lifetime_ps": 40, "percent_of_heat": 1.8}, {"branch": 4, "at": "q = (1/5, 0, 0)", "equivalent_wavevectors": 2, "frequency_cm-1": 16, "speed_km_per_s": 2.9, "lifetime_ps": 46, "percent_of_heat": 1.7}, {"branch": 5, "at": "q = (1/5, 1/15, −1/3)", "equivalent_wavevectors": 4, "frequency_cm-1": 32, "speed_km_per_s": 3.5, "lifetime_ps": 14, "percent_of_heat": 1.6}, {"branch": 4, "at": "q = (0, 1/15, 1/3)", "equivalent_wavevectors": 4, "frequency_cm-1": 24, "speed_km_per_s": 2.7, "lifetime_ps": 22, "percent_of_heat": 1.5}, {"branch": 3, "at": "q = (0, 1/15, 1/3)", "equivalent_wavevectors": 4, "frequency_cm-1": 22, "speed_km_per_s": 3.2, "lifetime_ps": 24, "percent_of_heat": 1.5}, {"branch": 2, "at": "q = (1/5, 1/15, −1/3)", "equivalent_wavevectors": 4, "frequency_cm-1": 18, "speed_km_per_s": 1.8, "lifetime_ps": 46, "percent_of_heat": 1.5}], "heat_capacity_weighted_anharmonic_linewidth_percent_of_frequency": 1.9, "cubic_forces_at_classical_thermal_displacements_percent_of_harmonic": 21, "four_phonon_percent_of_heat_carrying_phonons_scattering": 6, "tunnelling_percent_of_conductivity": 6}, "structure": {"cell": {"a": 13.001, "b": 3.927, "c": 15.703, "beta": 114.04}, "sites": [["V", "2a", 0, 0, 0], ["V", "2c", 0, 0, 0.5], ["Sb", "4i", 0.2313, 0, 0.3738], ["Sb", "4i", 0.3569, 0, 0.1335], ["Se", "4i", 0.0122, 0, 0.1703], ["Se", "4i", 0.1593, 0, 0.6738], ["Se", "4i", 0.3493, 0, 0.9637], ["Se", "4i", 0.3926, 0, 0.5427]], "relaxed_in": "r²SCAN+rVV10", "starting_structure": "a guess, made by putting other elements into another crystal's structure, and relaxing or resizing it with learned potentials"}, "ground_state": {"method": "r²SCAN+rVV10", "program": "dft", "energy_above_hull_meV_per_atom": 43, "magnetic_order": "ferromagnetic"}, "notes_on_the_results": {"notes": ["The direction of the lowest principal value lies 4° from the normal to a and b.", "The conductivity would be 7% higher without four-phonon scattering, and 6% lower in the relaxation-time approximation.", "Our own correction for the longest sound waves, which phono3py's mesh samples poorly, gives 9% of the conductivity.", "The grains' walls are taken to scatter every phonon. The conductivity in grains includes 0.13 W/(m K) of tunnelling, which was calculated again with the walls' scattering added to the modes' widths. The values by axis within one grain include tunnelling.", "Tunnelling isn't calculated again for the mean values without four-phonon scattering and with one isotope of each element, but is held at 0.13 W/(m K).", "By the fitted force constants, the lowest optical mode at Γ is 10 cm⁻¹, moving the atoms mostly along b, with 52% of its kinetic energy on Se (14% on Se4 and 13% on Se2) and 40% on Sb (22% on Sb2 and 19% on Sb1); and the lowest mode of the waves that double the cell, at q = (0, 0, 1/2), is 4 cm⁻¹, moving the atoms mostly along b, with 49% of its kinetic energy on Se (25% on Se1 and 24% on Se3) and 43% on Sb (42% on Sb2). Under 40 cm⁻¹ the fit can be off by tens of cm⁻¹, and can hide a weak instability. A mode can be low because its atoms are heavy, so these shares needn't show which atom is held most loosely.", "In its harmonic spectrum, by frozen waves, a mode at Γ or on the zone's boundary is too soft, beside the calculation's noise, to be sure of its frequency or that it's real."]}, "run_times": {"this_property": ["Drawing of randomly displaced supercells: 1 s on 4 vCPUs (AMD EPYC).", "r²SCAN+rVV10 single point, 104 runs (spin-polarised): from 41 s (42 atoms, 18 k-points) to 6.0 min (70 atoms, 12 k-points) on 16 vCPUs, summing to 4.1 h.", "PBEsol+U single point (14 atoms, 36 k-points, spin-polarised): 24 s on 4 vCPUs (Intel Xeon).", "PBEsol+U single point (14 atoms, 192 k-points, spin-polarised): 58 s on 16 vCPUs (Intel Xeon).", "PBEsol+U relaxation, 2 runs (14 atoms, spin-polarised): 35 s (64 k-points, 9 steps) and 37 s (120 k-points, 2 steps) on 16 vCPUs (Intel Xeon).", "PBEsol+U single point with band energies, 3 runs (14 atoms, 120 k-points, spin-polarised): from 33 s (bands at 47 k-points) to 42 s (bands at 139 k-points) on 16 vCPUs (Intel Xeon), summing to 1.8 min.", "PBEsol+U DFPT permittivity and Born charges with their ground state (14 atoms, 120 k-points, 640-point k-mesh for the density and further k-points of its own for the field's response, spin-polarised): 3.8 min on 32 vCPUs (Intel Xeon).", "phono3py and FourPhonon, phonon Boltzmann transport with three-phonon scattering and randomly sampled four-phonon processes, after a fit of force constants to given forces (14 atoms, 450 three-phonon q-points): 3.9 min on 16 vCPUs (AMD EPYC).", "Together these used 70 vCPU-hours."]}}